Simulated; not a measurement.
{"formula": "RuSbAs", "space_group": "P2/m", "property": "relaxed structure and formation energy", "method": {"name": "r²SCAN", "program": "dft", "known_error": "On compounds other than oxides and halides in our tests, it missed measured formation enthalpies by 0.06 eV per atom and volumes by 1.6% on average. Its competing phases and elements may have used any of our builds. Put on one zero, their energies agreed within 0.13 meV per atom in nine of ten, but about one magnetic run in fifty ended in another state."}, "notes": ["A learned potential took the relaxation's first steps, and DFT finished it. No distortion of lower symmetry was looked for, except any that an order of spins or orbitals brings, so the crystal may be unstable against one.", "The values with spin–orbit coupling rest on a further run, with no atom moved. All the others leave it out.", "The hull is built from a list of measured and predicted phases of these elements, in the same method. Most of those were relaxed by a learned potential and then loosely by DFT, which in a few left the potential's cell as it was.", "In our tests the cohesive energies of 22 transition metals missed by 0.4 eV per atom on average, and a compound carries its elements' errors in proportion.", "A label such as Ru1 counts that element's sites, in the structure's order.", "Our list of phases has no other structure of this formula, so none was compared.", "The relaxed crystal is itself among the listed phases, one from the Materials Project."], "caution": "Some of these results are doubtful; see the notes after them.", "values": {"formation_energy_eV_per_atom": -0.266, "energy_above_hull_meV_per_atom": 102, "cohesive_energy_eV_per_atom": 4.17, "band_gap_eV": 0.0, "states_at_fermi_level_per_eV_per_atom": 0.03, "unenhanced_sommerfeld_coefficient_mJ_per_K2_per_mol_of_atoms": 0.06, "density_g_per_cm3": 8.53, "volume_Å3_per_atom": 19.33, "magnetic_order": "none", "formation_energy_with_spin_orbit_eV_per_atom": -0.265, "band_gap_with_spin_orbit_eV": 0.0, "states_at_fermi_level_with_spin_orbit_per_eV_per_atom": 0.02, "dimensions_of_bonding": 3, "is_polar": false, "nearest_neighbours_Å": {"Ru–As": 2.54, "Ru–Sb": 2.58}, "neighbours": {"Ru1": "4 As at 2.54 Å, 2 Sb at 2.58 Å and 2 Ru at 3.12 Å", "Ru2": "2 As at 2.54 Å, 4 Sb at 2.60 Å and 2 Ru at 3.12 Å", "Sb": "3 Ru (1 at 2.58 and 2 at 2.60 Å) and 3 Sb (1 at 2.75 and 2 at 3.12 Å)", "As": "3 Ru at 2.54 Å and 1 As at 2.74 Å"}, "lowest_mixture_of_other_formulas": [{"formula": "RuAs2", "space_group": "Pnnm", "share_of_atoms": 0.5, "formation_energy_eV_per_atom": -0.451, "structure_is_from": "the Materials Project"}, {"formula": "RuSb2", "space_group": "Pnnm", "share_of_atoms": 0.5, "formation_energy_eV_per_atom": -0.286, "structure_is_from": "the Materials Project"}], "energy_above_that_mixture_meV_per_atom": 102}, "measured": ["Measured on RuAsSb (loellingite, Pnnm): density 8.45 g/cm³ (298 K)."], "structure": {"cell": {"a": 5.733, "b": 3.12, "c": 6.492, "beta": 92.71}, "sites": [["Ru", "1a", 0, 0, 0], ["Ru", "1h", 0.5, 0.5, 0.5], ["Sb", "2m", 0.1832, 0, 0.645], ["As", "2n", 0.3225, 0.5, 0.1345]], "relaxed_in": "r²SCAN", "before_relaxation": {"source": "a calculated one from the Alexandria database", "space_group": "P2/m", "cell": {"a": 5.782, "b": 3.131, "c": 6.524, "beta": 92.77}, "sites": [["Ru", "1a", 0, 0, 0], ["Ru", "1h", 0.5, 0.5, 0.5], ["Sb", "2m", 0.1835, 0, 0.6463], ["As", "2n", 0.323, 0.5, 0.1356]]}}, "notes_on_the_results": {"notes": ["The states at the Fermi level are averaged over about 0.1 eV. Its bands overlap so little that this average may be what gives it most of them, so they and the Sommerfeld coefficient are only rough.", "Through its 4 As, Ru1 shares edges with 2 Ru, and corners with 4 Ru (Ru–As–Ru 125°). Through its 2 As, Ru2 shares corners with 4 Ru (Ru–As–Ru 125°). That count leaves out Sb.", "The formation energy is relative to hcp Ru, rhombohedral Sb and black As (not its usual form).", "No lower state came from starting with parallel spins.", "Any gap is under 0.05 eV, as the valence and conduction bands touch or nearly do. They are at most 0.01 eV apart.", "With spin–orbit coupling any gap is at most 0.04 eV.", "Its bands, in r²SCAN, touch or overlap only slightly, and that functional can close a real gap."]}, "run_times": {"relaxation_and_ground_state": ["The learned potential PET-MAD, first guess at the structure, which DFT may not use (6 atoms): 12 s on 4 vCPUs (AMD EPYC).", "r²SCAN single point, 6 runs (6 atoms): from 12 s (300 k-points, light settings) to 28 s (756 k-points) on 4 vCPUs (Intel Xeon), summing to 1.7 min.", "r²SCAN relaxation (6 atoms, 168 k-points, 7 steps): 28 s on 4 vCPUs (Intel Xeon).", "r²SCAN single point with band energies, 2 runs (6 atoms, 192 k-points): 7 s (bands at 290 k-points) and 23 s (bands at 1,767 k-points) on 16 vCPUs (Intel Xeon).", "r²SCAN single point with band energies (6 atoms, 192 k-points, bands at 23 k-points): 11 s on 4 vCPUs (Intel Xeon).", "r²SCAN single point with density of states (6 atoms, 180 k-points, 1,440-point k-mesh for the density of states): 6 s on 16 vCPUs (AMD EPYC).", "r²SCAN+SOC single point with density of states (6 atoms, 180 k-points, 1,440-point k-mesh for the density of states): 2.2 min on 16 vCPUs (Intel Xeon).", "r²SCAN+SOC single point with band energies (6 atoms, 180 k-points, bands at 14 k-points): 6 s on 16 vCPUs (AMD EPYC).", "Together these used 57 vCPU-minutes."]}}